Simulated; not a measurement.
{"formula": "MgCr2Se4", "space_group": "Fd-3m", "property": "surface energy and band edges", "of": {"face": "(1 1 1)", "terminations": ["Cr, with Mg at 0.77 Å beneath it as cut", "Mg, with 3 Se at 0.85 Å beneath it as cut"]}, "method": {"name": "r²SCAN on a slab", "program": "dft"}, "notes": ["The cut breaks 6.0 Cr–Se (2.55 Å) and 4.0 Mg–Se (2.55 Å) bonds per nm², for the two new faces together.", "The slab's two sides differ, so its energy and stress are their means, and any pair of numbers is in the order of the terminations.", "The slab is bare and stoichiometric. A learned potential (PET-OMat) chose its cut.", "The remaining notes are on the crystal's structure and ground state.", "r²SCAN can choose the wrong magnetic order, or give one to a crystal that really has none."], "caution": "Some of these results are doubtful; see the notes after them.", "values": {"mean_surface_energy_J_per_m2": null, "ionisation_energy_eV": null, "electron_affinity_eV": null}, "structure": {"origin_choice": 2, "cell": {"a": 10.717}, "sites": [["Mg", "8a", 0.125, 0.125, 0.125], ["Cr", "16d", 0.5, 0.5, 0.5], ["Se", "32e", 0.2623, 0.2623, 0.2623]], "relaxed_in": "r²SCAN", "starting_structure": "a calculated one from the Materials Project", "slab": {"atoms": 42, "thickness_A": 18.6, "surface_cell": {"a": 7.58, "b": 7.58, "gamma": 120.0}}}, "ground_state": {"method": "r²SCAN", "program": "dft", "energy_above_hull_meV_per_atom": 0, "magnetic_order": "ferromagnetic"}, "notes_on_the_results": {"notes": ["As cut, the slab has an electric field inside, from a polar cut or from charge that passes between its sides, and it wasn't relaxed. Another termination of this face needn't have one. Such a field tilts a slab's levels, and makes its energy depend on its thickness. So its figures are unreliable, and none is given as a value.", "The remaining notes are on the crystal's structure and ground state.", "Without a U, the gap in r²SCAN of a compound with moments on an open d shell can be several times too narrow."], "on_the_method": {"known_error": "None applies, since it gives no value."}}, "run_times": {"this_property": ["The learned potential PET-OMat, first guess at the structure, which DFT may not use (14 atoms): 9 s on 4 vCPUs (AMD EPYC).", "The learned potential PET-OMat, screening and relaxations of candidate slabs, 3 runs (at most 96 atoms): from 2.0 min (1 face) to 5.7 min (8 faces) on 16 vCPUs, summing to 9.6 min.", "r²SCAN single point, 24 runs (spin-polarised): from 14 s (28 atoms, 30 k-points) to 30 min (84 atoms, 32 k-points, cell with vacuum) on 16 vCPUs, summing to 1.9 h.", "r²SCAN single point, 6 runs (spin-polarised): from 29 s (14 atoms, 45 k-points) to 4.6 min (14 atoms, 832 k-points) on 4 vCPUs (Intel Xeon), summing to 9.2 min.", "r²SCAN single point (140 atoms, 24 k-points, spin-polarised, cell with vacuum): 25 min on 32 vCPUs (Intel Xeon).", "r²SCAN relaxation in a fixed cell (56 atoms, 6 k-points, spin-polarised, cell with vacuum, 8 steps): 10 s on one H100 GPU.", "r²SCAN relaxation in a fixed cell, 7 runs (spin-polarised, cell with vacuum): from 79 s (42 atoms, 6 k-points, 6 steps) to 7.9 min (84 atoms, 15 k-points, 6 steps) on 16 vCPUs (Intel Xeon), summing to 31 min.", "r²SCAN single point with band energies (84 atoms, 8 k-points, bands at 17 k-points, spin-polarised, cell with vacuum): 14 min on 16 vCPUs (Intel Xeon).", "r²SCAN single point with band energies (14 atoms, 3×3×3 k-mesh, bands at 1 k-point, spin-polarised): 11 s on 4 vCPUs (Intel Xeon).", "HSE06 single point with band energies, 2 runs (14 atoms, 3×3×3 k-mesh, bands at 2 k-points, spin-polarised): 36 to 46 s each on 16 vCPUs (Intel Xeon).", "PBEsol+U single point, 6 runs (14 atoms, 2×2×2 k-mesh, spin-polarised): 5 to 24 s each on 4 vCPUs, summing to 59 s.", "PBEsol+U search for the lowest filling of the orbitals (14 atoms, 2×2×2 k-mesh, spin-polarised, light settings): 3 s on 4 vCPUs (AMD EPYC 9R45).", "HSE06 single point, 3 runs (6 k-points, spin-polarised, cell with vacuum): from 16 min (42 atoms) to 32 min (56 atoms) on 16 vCPUs (Intel Xeon), summing to 70 min.", "Together these used 78 vCPU-hours and 10 s of an H100.", "These runs were for 6 cuts of its faces together."]}}